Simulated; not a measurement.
{"formula": "Ce4O3I4", "space_group": "Pmm2", "property": "a calculation that gave no result", "of": {"calculation": "relaxation and ground state"}, "method": {"name": "r²SCAN+rVV10", "program": "dft"}, "structure": {"cell": {"a": 4.103, "b": 8.233, "c": 9.358}, "sites": [["Ce", "1a", 0, 0, 0], ["Ce", "1b", 0, 0.5, 0.0068], ["Ce", "2h", 0.5, 0.2464, 0.7386], ["O", "1c", 0.5, 0, 0.8726], ["O", "2g", 0, 0.2563, 0.8713], ["I", "1a", 0, 0, 0.5382], ["I", "1b", 0, 0.5, 0.5498], ["I", "2h", 0.5, 0.2506, 0.2001]], "relaxed_in": null, "starting_structure": "a calculated one from the Open Quantum Materials Database"}, "notes_on_the_results": {"notes": ["The electrons settled in another state when the bands were calculated."]}, "run_times": {"relaxation_and_ground_state": ["The learned potential PET-MAD, first guess at the structure, which DFT may not use (11 atoms): 14 s on 4 vCPUs (Intel Xeon).", "r²SCAN+rVV10 single point, with its SCF unconverged, 3 runs (11 atoms, spin-polarised): from 6.1 min to 10 min (both of those: 72 k-points, light settings) on 4 vCPUs, summing to 23 min.", "r²SCAN+rVV10 single point, with its SCF unconverged (22 atoms, 36 k-points, spin-polarised, light settings): 2.8 min on 16 vCPUs (AMD EPYC).", "r²SCAN+rVV10 single point, 14 runs (spin-polarised): from 2.8 min (11 atoms, 72 k-points, light settings) to 15 min (22 atoms, 36 k-points, light settings) on 16 vCPUs, summing to 97 min.", "r²SCAN+rVV10 single point, 4 runs (11 atoms, 72 k-points, spin-polarised, light settings): 7.8 to 9.6 min each on 4 vCPUs (AMD EPYC), summing to 34 min.", "r²SCAN+rVV10 relaxation, with its SCF unconverged, 6 runs (spin-polarised): from 2.4 min (11 atoms, 72 k-points) to 17 min (22 atoms, 60 k-points) on 16 vCPUs, summing to 34 min.", "r²SCAN+rVV10 relaxation, 5 runs (spin-polarised): from 11 min (11 atoms, 72 k-points, 7 steps) to 46 min (22 atoms, 36 k-points, 7 steps) on 16 vCPUs, summing to 2.1 h.", "r²SCAN+rVV10 relaxation (22 atoms, 60 k-points, spin-polarised, 6 steps): 31 min on 32 vCPUs (Intel Xeon).", "r²SCAN+rVV10 single point (11 atoms, 72 k-points, light settings): 16 s on 4 vCPUs (AMD EPYC).", "r²SCAN+rVV10 single point, 2 runs (22 atoms, 36 k-points, spin-polarised, light settings): 47 to 81 s each on 16 vCPUs.", "r²SCAN+rVV10 single point with band energies, 4 runs (22 atoms, 60 k-points, bands at 65 k-points, spin-polarised): 17 to 32 min each on 16 vCPUs (AMD EPYC), summing to 88 min.", "r²SCAN+rVV10 single point with band energies (22 atoms, 60 k-points, bands at 65 k-points, spin-polarised): 30 min on 32 vCPUs (Intel Xeon).", "Together these used 130 vCPU-hours."]}}